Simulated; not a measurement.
{"formula": "Ba2SrTeO6", "space_group": "R-3", "property": "point defect", "of": {"defect": "La on Sr's site"}, "method": {"name": "HSE06 supercell at one k-point, with the atoms held where r²SCAN left them after a search in PBEsol, and corrected for its size", "program": "VASP 6.6.1, with our DFT code for the band gap and the permittivities, and pydefect 0.10.1 for the correction", "known_error": "Twenty donors' levels were 0.13 eV from measured ones on average, but the eight deeper than 0.1 eV were 0.3 off and the worst 1.2."}, "notes": ["Charges from +1 to −1 were calculated, in a supercell of 60 atoms whose images lie 10.4 Å apart. There, at one mean-value k-point, away from Γ, VASP relaxed ten defect structures with PBEsol, and then, with r²SCAN, the best at each charge that the defect held. A relaxation stops, often at its first step in the second functional, once it is predicted to gain under 4 meV more in the first or 8 meV in the second, and that gain is counted. One that runs out of steps may have up to 50 meV left. The size correction (after Kumagai and Oba) uses a static permittivity of 15.0 to 19.5 by axis.", "Where La has a partly filled d or f shell, its levels are less sure, since its structures and spins come from semilocal functionals, and a hybrid too can misplace such a shell.", "This La has its usual valence at a charge of +1, so at −1 the last electrons may be trapped on the host's atoms beside it. Only the nearest neighbours are listed, so longer bonds may be left out.", "The remaining notes are on the crystal's structure and ground state.", "The gap in r²SCAN is typically 20 to 30% too narrow, by our tests."], "caution": "Some of these results are doubtful; see the notes after them.", "structure": {"cell": {"a": 6.113, "c": 14.745}, "sites": [["Ba", "6c", 0, 0, 0.2516], ["Sr", "3a", 0, 0, 0], ["Te", "3b", 0, 0, 0.5], ["O", "18f", 0.0399, 0.4721, 0.2422]], "relaxed_in": "r²SCAN", "starting_structure": "a calculated one from the Materials Project"}, "values": {"host_band_gap_eV": 5.28, "stable_charges": null, "transition_levels": [{"charges": "+1/-1", "above_valence_band_eV": null, "below_conduction_band_eV": null}]}, "ground_state": {"method": "r²SCAN", "program": "our DFT code", "energy_above_hull_meV_per_atom": 0, "magnetic_order": "none"}, "notes_on_the_results": {"notes": ["VASP then ran HSE06 on three of the defect's structures and on the perfect cell, with the atoms held. Those are the states that were stable in r²SCAN or might become so, with any other spin that lay lowest in PBEsol but that neither of the two could hold, and the hybrid hasn't tested any other charge. The valence-band top is the perfect cell's highest level, moved by r²SCAN's step from its k-point to the true top, and the gap of 5.3 eV is HSE06's by our DFT code. These values leave out spin–orbit coupling, which hardly changes the ground state's gap.", "As the Fermi level rises through the gap, the defect's charge seems to go from +1 to −1. (+1/−1) isn't settled: at a charge of 0, the study in r²SCAN, with self-interaction taken out, traps its electron, and the hybrid binds it less than that study does, and by under 0.6 eV if at all, on a structure from that study. Whatever that state's energy, the charges +1 and −1 cross 4.29 eV above the valence-band top and 0.99 eV below the conduction-band bottom, so the donor level is at least that deep. The charge of −1 may not be stable at all, since the state at a charge of 0 may lie lower.", "Counting from the valence-band top, the study from r²SCAN's energies, in the same gap, has (+1/0) at 4.17 eV; (0/−1) unsettled at 4.65 eV. That study's energy at a charge of 0 isn't plain r²SCAN's, whose self-interaction tends to spread a carrier. The trapped electron's energy is taken from its orbital, as calculated in the same structure without that carrier. Not all of that study's levels are settled.", "At a charge of +1, it has 6 O at 2.35 Å, where Sr had 6 O at 2.41 Å. At a charge of −1, it has 6 O at 2.13 to 2.40 Å, where Sr had 6 O at 2.41 Å.", "With self-interaction taken out, the study in r²SCAN traps an electron 1.11 eV from the conduction-band bottom, at a charge of 0. Methods can differ by half an eV or more on such a carrier, even on one structure.", "These further numbers aren't settled. A state at a charge of 0 isn't counted, since a carrier is bound less than in r²SCAN with its self-interaction taken out. If it is counted, then by HSE06's own states, at +1, 0 and −1, the metastable (+1/0) lies 0.53 eV below the conduction-band bottom.", "HSE06 often makes so wide a gap too narrow, by a few tenths of an eV or, in the widest, by over 2 eV, so levels may lie further from one edge or both than is given, and one just inside the true gap may be missed."]}, "run_times": {"this_property": ["Our DFT code, r²SCAN single point (10 atoms, 4×4×4 k-mesh): 6 s on 4 vCPUs (AMD EPYC).", "Our DFT code, HSE06 single point with band energies (10 atoms, 3×3×3 k-mesh, bands at 4 k-points): 30 s on 16 vCPUs (AMD EPYC).", "Our DFT code, r²SCAN single point with band energies (10 atoms, 5×5×5 k-mesh, bands at 4 k-points): 7 s on 4 vCPUs (AMD EPYC).", "Our DFT code, r²SCAN DFPT Γ-point phonons, permittivity and Born charges with their ground state (10 atoms, 4×4×4 k-mesh, further k-points of its own for the field's response): 24 s on 16 vCPUs (AMD EPYC).", "pydefect, finite-size charge corrections, 15 runs: 2 to 3 s each on 4 vCPUs, summing to 36 s.", "Its runs, timed or not, include those on the perfect crystal, and the semilocal search for the defect's structures."]}}